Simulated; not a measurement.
{"formula": "Y2Pd5In", "space_group": "I4mm", "property": "orbital make-up of the electronic states", "method": {"name": "r²SCAN, with Löwdin's projections of the states", "program": "our DFT code", "known_error": "In our tests on 61 crystals, our DFT code and VASP agreed within 0.05 eV on a centre and 1 point on a share nine times in ten, but another choice of orbitals often changes a share by 10 to 60% of itself, and typically moves a centre by 0.1 eV, or by 0.3 for an early metal's d and 0.7 for a metal's p."}, "notes": ["Our DFT code projects the states on free atoms' orbitals, made orthogonal by Löwdin's method, and our own script averages over energy, so counts and shares are approximate.", "A shell's centre is the mean energy of the middle 80% of its filled states, over all its element's atoms, and its marks are the means around their 10% and 90% points. Its count includes its share of the bonds, so a formally empty shell has one too.", "Energies are from the Fermi level, and states are counted down to −12 eV, or −17 for Y 4d, In 5s and In 5p. A shell may have gaps between its marks, so its centre is a mean and needn't be a level. Weight in a distant band can pull a mark far out, and the centre too.", "Densities of states are of both spins, and are converged to about 5%, except beside narrow peaks and in dips. Those at the Fermi level are averaged over about 0.1 eV, so beside a steep edge they take in its tail.", "The rest of the states lies in shells that aren't named, such as most elements' outer s, or in no orbital, as between the atoms. Most metals' empty p shells aren't projected on, so their neighbours' counts and shares take in part of that weight.", "The d shell of Y is wide enough to take in part of the neighbours' states, so its weight in the filled states and at the Fermi level can be too high.", "These states are calculated without spin–orbit coupling, which would split In 5p."], "values": {"filled_shells": {"Y 4d": {"electrons_per_atom": 1.9, "centre_eV": -3.36, "lower_mark_eV": -5.3, "upper_mark_eV": -0.8}, "Pd 4d": {"electrons_per_atom": 9.3, "centre_eV": -3.38, "lower_mark_eV": -4.7, "upper_mark_eV": -1.9}, "In 5s": {"electrons_per_atom": 1.1, "centre_eV": -6.55, "lower_mark_eV": -7.7, "upper_mark_eV": -1.9}, "In 5p": {"electrons_per_atom": 2.3, "centre_eV": -3.11, "lower_mark_eV": -5.2, "upper_mark_eV": -0.5}}, "states_at_the_fermi_level_per_eV_per_atom": 0.38, "mean_states_per_eV_per_atom_in_ranges_from_the_fermi_level": {"−1.5 to 0 eV": 0.33, "−0.3 to 0 eV": 0.32, "0 to 0.3 eV": 0.35, "0 to 1.5 eV": 0.66}, "shares_at_the_fermi_level_percent": {"Pd 4d": 26, "Y 4d": 25, "In 5p": 12, "In 5s": 7, "the rest": 30}, "states_at_the_fermi_level_per_eV_per_atom_of_its_element": {"Y 4d": 0.39, "Pd 4d": 0.16, "In 5s": 0.21, "In 5p": 0.36}}, "structure": {"cell": {"a": 6.331, "c": 7.353}, "sites": [["Y", "4b", 0, 0.5, 0], ["Pd", "2a", 0, 0, 0.0183], ["Pd", "8c", 0.2218, 0.2218, 0.7403], ["In", "2a", 0, 0, 0.4094]], "relaxed_in": "r²SCAN", "starting_structure": "a calculated one from the Alexandria database"}, "ground_state": {"method": "r²SCAN", "program": "our DFT code", "energy_above_hull_meV_per_atom": 95, "magnetic_order": "none"}, "notes_on_the_results": {"notes": ["Within 1.5 eV of the Fermi level the density of states, per eV and atom and averaged over about 0.1 eV, is highest (0.92) at +1.20 eV. Within 1.5 eV of the Fermi level it is lowest (0.24) at −0.75 eV."]}, "run_times": {"this_property": ["Our DFT code, r²SCAN single point with density of states (8 atoms, 8×8×8 k-mesh, 15×15×15 k-mesh for the density of states): 29 s on 16 vCPUs (AMD EPYC)."]}}